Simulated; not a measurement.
{"formula": "Sr3IrAu", "space_group": "C2/m", "property": "altermagnetism and spin splitting", "method": {"name": "r²SCAN", "program": "dft", "known_error": "Its classing of a given order agreed with a second analysis for all 137 antiferromagnets in our tests, so it is as sure as the calculated order and structure."}, "notes": ["The values leave out spin–orbit coupling."], "caution": "The crystal's structure or ground state is in some doubt; see the notes after the results.", "values": {"is_altermagnet": false, "largest_spin_moment_within_a_sphere_μB": 0.26}, "structure": {"cell": {"a": 17.073, "b": 4.45, "c": 8.796, "beta": 92.83}, "sites": [["Sr", "4i", 0.0631, 0, 0.1816], ["Sr", "4i", 0.2383, 0, 0.8132], ["Sr", "4i", 0.3959, 0, 0.4292], ["Ir", "4i", 0.2274, 0, 0.4631], ["Au", "4i", 0.3994, 0, 0.0673]], "relaxed_in": "r²SCAN", "starting_structure": "a calculated one from the Alexandria database"}, "ground_state": {"method": "r²SCAN", "program": "dft", "energy_above_hull_meV_per_atom": 69, "magnetic_order": "antiferromagnetic", "kind_of_order_is_decided_in_this_method": false}, "notes_on_the_results": {"notes": ["In the calculated order, spins are parallel out to 7.83 Å, and opposed in all of the Ir–Ir pairs at 8.52 Å and in all at 8.80 Å. The real crystal's pattern can be another.", "It isn't an altermagnet, since a translation takes one spin's atoms to the other's, which makes the two spins' bands the same at every k-point. None of the orders that were searched is one.", "The remaining notes are on the crystal's structure and ground state.", "The magnetic order is undecided, since the lowest states are too close to rank with confidence. DFT often gives a metal weak moments that the real one lacks, so this one's may not be real.", "Spin–orbit coupling takes the ground state's largest spin moment from 0.26 to 0.17 μB."]}}